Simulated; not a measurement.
{"formula": "TlCa2PuCl8", "space_group": "P2/m", "property": "electric field gradients and quadrupole couplings", "method": {"name": "r²SCAN+U (U = 1 eV on Pu)", "program": "dft", "known_error": "In our tests on 74 crystals, none a known magnet or with a U, 83 quadrupole couplings lay typically 10% from the measured ones, but small ones can be far off, and in four salts with nearly degenerate d orbitals Fe's Mössbauer splittings were mostly 1.6 to 3 times too large."}, "notes": ["The gradients are for atoms at rest. Vzz is the tensor's principal value of largest size. A coupling is the size of eQVzz/h, for the isotope's tabulated quadrupole moment Q (Stone, IAEA, INDC(NDS)-0833, 2021). A site's number counts its element's sites in the structure's order.", "Spin–orbit coupling is left out, which can move the gradients at and beside Tl and Pu. In our tests it moved some heavy elements' by next to nothing, and Bi's in Bi₂Se₃ by over half.", "We haven't compared a gradient at Tl with measurement, so the known error doesn't cover it.", "The gradients are those of the magnetic state, whose order, uneven filling of the orbitals or slight distortion can give a site a gradient or an asymmetry that the structure's symmetry forbids. Where it makes a site's atoms differ, the largest is given. An NQR line leaves out the hyperfine field of that order, which would split it.", "The remaining notes are on the crystal's structure and ground state.", "With spin–orbit coupling a gap in r²SCAN+U is usually too narrow, so it needn't be nearer the real one than the gap without.", "r²SCAN+U can choose the wrong magnetic order, or give one to a crystal that really has none."], "caution": "Some of these results are doubtful; see the notes after them.", "structure": {"cell": {"a": 6.457, "b": 8.625, "c": 6.643, "beta": 90.35}, "sites": [["Tl", "1a", 0, 0, 0], ["Ca", "2l", 0.5, 0.2457, 0.5], ["Pu", "1b", 0, 0.5, 0], ["Cl", "2m", 0.2738, 0, 0.6254], ["Cl", "2n", 0.267, 0.5, 0.6645], ["Cl", "4o", 0.2526, 0.2832, 0.1655]], "relaxed_in": "r²SCAN+U (U = 1 eV on Pu)", "starting_structure": "a calculated one from the Alexandria database"}, "values": {"sites": {"Tl": {"Vzz_1e21_V_per_m2": 5.7, "asymmetry": 0.96}, "Ca": {"Vzz_1e21_V_per_m2": 1.28, "asymmetry": 0.78, "isotope": "43Ca", "quadrupole_coupling_size_MHz": 1.26, "highest_NQR_line_MHz": 0.252}, "Pu": {"Vzz_1e21_V_per_m2": null}, "Cl1": {"Vzz_1e21_V_per_m2": -3.45, "asymmetry": 0.82, "Vzz_axis": "at 77° to its shortest bond (to Ca)", "isotope": "35Cl", "quadrupole_coupling_size_MHz": 6.82, "highest_NQR_line_MHz": 3.77}, "Cl2": {"Vzz_1e21_V_per_m2": -5.71, "asymmetry": 0.58, "Vzz_axis": "at 84° to its shortest bond (to Pu)", "isotope": "35Cl", "quadrupole_coupling_size_MHz": 11.3, "highest_NQR_line_MHz": 5.95}, "Cl3": {"Vzz_1e21_V_per_m2": 5.13, "asymmetry": 0.68, "Vzz_axis": "at 18° to its shortest bond (to Pu)", "isotope": "35Cl", "quadrupole_coupling_size_MHz": 10.1, "highest_NQR_line_MHz": 5.44}}}, "ground_state": {"method": "r²SCAN+U", "program": "dft", "energy_above_hull_meV_per_atom": 58, "magnetic_order": "ferromagnetic", "kind_of_order_is_decided_in_this_method": false}, "notes_on_the_results": {"notes": ["In 10²¹ V/m², Vzz comes out as +18.7 (asymmetry 0.34) at Pu. That isn't given as a value, since the f shell may be partly filled, and this calculation can't be relied on for which of its orbitals are filled.", "By Löwdin's projections, Cl1's p orbital along the axis of Vzz holds 1.90 electrons, and the two across it 1.82 each on average; Cl2's p orbital along the axis of Vzz holds 1.89 electrons, and the two across it 1.81 each on average; Cl3's p orbital along the axis of Vzz holds 1.76 electrons, and the two across it 1.84 each on average. These counts move charge from anions to cations, so they compare only between sites with like neighbours, and to about 0.03 electron. In our tests an imbalance of under 0.2 electron followed the gradient poorly.", "Where the asymmetry is near 1, Vzz's sign and axis say little.", "The remaining notes are on the crystal's structure and ground state.", "The ground state's moments on plutonium are the spins alone, without the orbital moments that spin–orbit coupling brings. The real moments on plutonium, and their order, may be quite different, or they may vanish.", "The magnetic order is undecided, since the lowest states are too close to rank with confidence.", "The electrons with a U may settle in several states, and this is the lowest that a search found in this cell."]}, "run_times": {"this_property": ["r²SCAN+U single point with electric field gradients (12 atoms, 108 k-points, spin-polarised): 56 s on 16 vCPUs (Intel Xeon).", "r²SCAN+U single point (12 atoms, 108 k-points, spin-polarised): 66 s on 16 vCPUs (Intel Xeon).", "Together these used 33 vCPU-minutes."]}}